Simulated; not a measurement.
{"formula": "Mn5FeCo4", "space_group": "P4/mmm", "property": "orbital make-up of the electronic states", "method": {"name": "r²SCAN, with Löwdin's projections of the states", "program": "our DFT code", "known_error": "In our tests on 61 crystals, our DFT code and VASP agreed within 0.05 eV on a centre and 1 point on a share nine times in ten, but another choice of orbitals often changes a share by 10 to 60% of itself, and typically moves a centre by 0.1 eV, or by 0.3 for an early metal's d and 0.7 for a metal's p."}, "notes": ["Our DFT code projects the states on free atoms' orbitals, made orthogonal by Löwdin's method, and our own script averages over energy, so counts and shares are approximate.", "A shell's centre is the mean energy of the middle 80% of its filled states, over all its element's atoms, and its marks are the means around their 10% and 90% points. Its count includes its share of the bonds, so a formally empty shell has one too.", "Energies are from the Fermi level, and states are counted down to −12 eV. A shell may have gaps between its marks, so its centre is a mean and needn't be a level. Weight in a distant band can pull a mark far out, and the centre too.", "Densities of states are of both spins, and are converged to about 5%, except beside narrow peaks and in dips. Those at the Fermi level are averaged over about 0.1 eV, so beside a steep edge they take in its tail.", "The rest of the states lies in shells that aren't named, such as most elements' outer s, or in no orbital, as between the atoms. Most metals' empty p shells aren't projected on, so their neighbours' counts and shares take in part of that weight.", "The remaining notes are on the crystal's structure and ground state.", "r²SCAN puts the magnetic metals Cr, Fe and Co too low in energy beside many of their compounds, so one that has been made can seem unstable, most of all where that element is among its competing phases.", "r²SCAN can give a metal moments that are too large, or that the real one lacks, and can choose the wrong order.", "r²SCAN's large moments on Mn made several metals' volumes over 5% too large in our tests."], "caution": "The crystal's structure or ground state is in some doubt; see the notes after the results.", "values": {"filled_shells": {"Mn 3d": {"electrons_per_atom": 5.7, "centre_eV": -2.32, "lower_mark_eV": -4.3, "upper_mark_eV": -0.7}, "Fe 3d": {"electrons_per_atom": 6.6, "centre_eV": -3.35, "lower_mark_eV": -4.8, "upper_mark_eV": -0.9}, "Co 3d": {"electrons_per_atom": 7.9, "centre_eV": -1.85, "lower_mark_eV": -3.8, "upper_mark_eV": -0.7}}, "states_at_the_fermi_level_per_eV_per_atom": 0.65, "mean_states_per_eV_per_atom_in_ranges_from_the_fermi_level": {"−1.5 to 0 eV": 1.81, "−0.3 to 0 eV": 0.71, "0 to 0.3 eV": 0.6, "0 to 1.5 eV": 0.55}, "shares_at_the_fermi_level_percent": {"Mn 3d": 38, "Co 3d": 33, "Fe 3d": 13, "the rest": 16}, "states_at_the_fermi_level_per_eV_per_atom_of_its_element": {"Mn 3d": 0.5, "Fe 3d": 0.88, "Co 3d": 0.54}}, "structure": {"cell": {"a": 2.89, "c": 14.207}, "sites": [["Mn", "1a", 0, 0, 0], ["Mn", "2g", 0, 0, 0.1969], ["Mn", "2g", 0, 0, 0.3939], ["Fe", "1d", 0.5, 0.5, 0.5], ["Co", "2h", 0.5, 0.5, 0.0978], ["Co", "2h", 0.5, 0.5, 0.2995]], "relaxed_in": "r²SCAN", "starting_structure": "a calculated one from the Alexandria database"}, "ground_state": {"method": "r²SCAN", "program": "our DFT code", "energy_above_hull_meV_per_atom": 166, "magnetic_order": "ferrimagnetic", "kind_of_order_is_decided_in_this_method": false}, "notes_on_the_results": {"notes": ["Within 1.5 eV of the Fermi level the density of states, per eV and atom and averaged over about 0.1 eV, is highest (2.86) at −0.95 eV. It stays above half of that from −1.98 to −0.58 eV, which reaches beyond those 1.5 eV. Within 1.5 eV of the Fermi level it is lowest (0.41) at +1.10 eV.", "The remaining notes are on the crystal's structure and ground state.", "The magnetic order is undecided, since the lowest states are too close to rank with confidence."]}, "run_times": {"this_property": ["Our DFT code, r²SCAN single point with density of states (10 atoms, 432 k-points, 2,645-point k-mesh for the density of states, spin-polarised): 44 s on 16 vCPUs (AMD EPYC)."]}}